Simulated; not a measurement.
{"formula": "Sm3IrO7", "space_group": "Pm", "property": "band gap", "method": {"name": "HSE06, without phonons or spin–orbit coupling", "program": "our DFT code", "known_error": "In our one test on a magnet of a 4d or 5d metal HSE06's gap was about 2 eV wider than the measured one, and in 44 magnetic insulators of 3d metals it missed by 0.7 eV on average."}, "notes": ["Real 4f levels can lie within the gap, and absorb light below it.", "Spin–orbit coupling, which is left out, may change this gap.", "An atomic sphere holds only a third to three quarters of a 4d or 5d ion's spin.", "Coordinates of k are in the reciprocal axes of the conventional cell.", "The remaining notes are on the crystal's structure and ground state.", "The crystal's structure is within 0.1 Å of space group Amm2.", "Sm is calculated as trivalent, with its 4f electrons held in the core, so their moment and levels are left out. Its PAW file is pslibrary's, regenerated with an added f projector that was set by agreement with VASP.", "Sm's empty 4f level may really lie below the conduction band, and narrow the gap.", "The ground state's values with spin–orbit coupling are our DFT code's without it, plus the changes that VASP finds in r²SCAN, since our DFT code can't add it with our PAW files that hold 4f electrons in the core.", "The magnetic orders were compared without spin–orbit coupling, which is strong on Ir, and can change which is lowest.", "r²SCAN can choose the wrong magnetic order, or give one to a crystal that really has none."], "caution": "Some of these results are doubtful; see the notes after them.", "values": {"band_gap_eV": 1.54, "gap_type": "indirect", "valence_top_at": "zone-boundary point k = (0.5, 0.5, 0)", "conduction_bottom_at": "zone-boundary point k = (0.5, 0.5, −0.5)", "least_direct_gap_eV": 1.58, "least_direct_gap_at": "zone-boundary point k = (0.5, 0.5, 0)", "band_gap_with_spin_orbit_eV": null, "sizes_of_the_largest_moments_within_atomic_spheres_μB": {"Ir": 0.88, "O": 0.22}}, "structure": {"cell": {"a": 6.514, "b": 7.409, "c": 6.598, "beta": 110.17}, "sites": [["Sm", "1a", 0, 0, 0], ["Sm", "1a", 0.4374, 0, 0.5607], ["Sm", "1b", 0.0452, 0.5, 0.1458], ["Sm", "1b", 0.5935, 0.5, 0.6074], ["Sm", "2c", 0.5547, 0.2471, 0.1165], ["Ir", "2c", 0.0136, 0.2517, 0.5728], ["O", "1a", 0.1055, 0, 0.6699], ["O", "1a", 0.3648, 0, 0.1954], ["O", "1a", 0.6261, 0, 0.9198], ["O", "1b", 0.4145, 0.5, 0.239], ["O", "1b", 0.6681, 0.5, 0.9675], ["O", "1b", 0.9176, 0.5, 0.4743], ["O", "2c", 0.0591, 0.291, 0.8787], ["O", "2c", 0.3123, 0.2933, 0.6073], ["O", "2c", 0.7005, 0.2108, 0.5148], ["O", "2c", 0.9462, 0.2124, 0.2545]], "relaxed_in": "r²SCAN", "starting_structure": "a calculated one from the Materials Project"}, "ground_state": {"method": "r²SCAN", "program": "our DFT code", "energy_above_hull_meV_per_atom": 2, "band_gap_eV": 0.34, "band_gap_with_spin_orbit_eV": 0.42, "magnetic_order_without_4f_moments": "antiferromagnetic"}, "notes_on_the_results": {"notes": ["HSE06 can hold up moments and open a false gap in a compound of a 4d or 5d metal that is really a metal, as many ruthenates and molybdates are.", "HSE06 with spin–orbit coupling isn't set up here for magnets. The change that the coupling makes in VASP's r²SCAN would leave a gap of 1.62 eV, but what it does to this partly filled shell there needn't hold in HSE06.", "The remaining notes are on the crystal's structure and ground state.", "The crystal's relaxation began in space group Cmcm with 22 atoms in the primitive cell, and didn't keep that symmetry.", "The pattern of the opposed spins is in doubt, since the order that was lowest in rougher runs seems to lack a change of structure by which the ground state gained.", "The ground state's band edges weren't searched for again with spin–orbit coupling, so its gap with that may be too wide.", "By the formula's charges, its Ir has four 5d electrons, and in an octahedron spin–orbit coupling usually leaves such an ion with no moment (J = 0). So the real crystal may well have no moments on Ir, and no order of them. In our tests K₂OsBr₆ and Ba₂YIrO₆ kept their moments even with the coupling, though both are really non-magnetic (Warzanowski et al., doi:10.1103/PhysRevB.108.125120, 2023; and Hammerath et al., arXiv:1707.06027, 2017)."]}, "run_times": {"this_property": ["Our DFT code, HSE06 single point with band energies (22 atoms, 36 k-points, bands at 10 k-points, spin-polarised): 22 min on 16 vCPUs (AMD EPYC)."]}}